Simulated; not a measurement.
{"formula": "Ag2SnTe2Se", "space_group": "Cmc2_1", "property": "surface energy and band edges", "of": {"face": "(1 1 0)", "termination": "SnTeSe, with Ag at 0.11 Å beneath it as cut"}, "method": {"name": "r²SCAN+rVV10 on a slab, with HSE06 for the band edges that are marked so", "program": "dft", "known_error": "In our tests on ten faces, ionisation energies were on average 0.4 eV off in HSE06 and 0.8 in r²SCAN, and up to 1.1 and 1.7 too low (MgO), and seven faces' affinities 0.3 and 0.4 eV off on average, and up to 0.9 and 1.2; the surface energy is untested."}, "notes": ["The cut breaks 3.6 Ag–Te (2.79 Å) and 3.6 Sn–Se (2.63 Å) bonds per nm², for the two new faces together.", "The slab is bare and stoichiometric. A learned potential (PET-OMat) chose its cut and starting positions, from which r²SCAN+rVV10 relaxed it, with its middle held. A reconstruction may have been missed.", "The remaining notes are on the crystal's structure and ground state.", "The ground state's two gaps alone don't show whether spin–orbit coupling has inverted the bands.", "r²SCAN+rVV10 puts Cu's and Ag's filled d levels too high, so such a compound's gap is typically 0.6 to 1.1 eV too narrow, and can close."], "caution": "Some of these results are doubtful; see the notes after them.", "values": {"surface_energy_J_per_m2": 0.36, "ionisation_energy_eV": 5.21, "electron_affinity_eV": 5.04, "ionisation_energy_hse06_eV": 5.46, "electron_affinity_hse06_eV": 4.93, "gap_at_face_eV": 0.17, "tensile_surface_stress_averaged_over_directions_N_per_m": 0.3, "outer_atoms_move_out_from_slab_middle_A": {"Se": 0.2, "Te": 0.1, "Sn": -0.71}}, "structure": {"cell": {"a": 13.449, "b": 7.629, "c": 7.246}, "sites": [["Ag", "8b", 0.1559, 0.1683, 0], ["Sn", "4a", 0, 0.3402, 0.494], ["Te", "8b", 0.1681, 0.1746, 0.379], ["Se", "4a", 0, 0.3385, 0.8631]], "relaxed_in": "r²SCAN+rVV10", "starting_structure": "a calculated one from the Alexandria database", "slab": {"atoms": 36, "thickness_A": 19.9, "surface_cell": {"a": 7.25, "b": 7.73, "gamma": 90.0}}}, "ground_state": {"method": "r²SCAN+rVV10", "program": "dft", "energy_above_hull_meV_per_atom": 58, "magnetic_order": "none"}, "notes_on_the_results": {"notes": ["Relaxing moves Ag atoms by up to 1.0 Å, so the values are of a face that has rearranged, and may no longer end as it was cut.", "The values leave out spin–orbit coupling, which takes the crystal's gap from 0.17 to 0.08 eV, and can move both band edges. If it inverts the bands, the real face may have states that cross the gap.", "Another cut of this face, which the learned potential puts about as low or lower, wasn't calculated to the end or failed a check."]}, "run_times": {"this_property": ["The learned potential PET-OMat, first guess at the structure, which DFT may not use (12 atoms): 8 s on 4 vCPUs (AMD EPYC).", "The learned potential PET-OMat, screening and relaxations of candidate slabs, 4 runs (at most 128 atoms): from 44 s (1 face) to 6.0 min (12 faces) on 16 vCPUs, summing to 9.2 min.", "r²SCAN+rVV10 relaxation in a fixed cell (24 atoms, 12 k-points, cell with vacuum, 6 steps): 91 s on 4 vCPUs (AMD EPYC 9R45).", "r²SCAN+rVV10 relaxation in a fixed cell (36 atoms, 12 k-points, cell with vacuum, 4 steps): 5 s on one H100 GPU.", "r²SCAN+rVV10 single point, 8 runs: from 24 s (12 atoms, 80 k-points) to 4.5 min (12 atoms, 672 k-points) on 4 vCPUs, summing to 14 min.", "r²SCAN+rVV10 single point, 2 runs (cell with vacuum): 2.3 min (36 atoms, 64 k-points) and 4.6 min (60 atoms, 48 k-points) on 16 vCPUs (AMD EPYC).", "r²SCAN+rVV10 single point (60 atoms, 12 k-points, cell with vacuum): 6 s on one H100 GPU.", "r²SCAN+rVV10 single point with band energies, 2 runs: 38 s (12 atoms, 64 k-points, bands at 1 k-point) and 2.9 min (36 atoms, 16 k-points, bands at 16 k-points, cell with vacuum) on 4 vCPUs (Intel Xeon).", "HSE06 single point with band energies (12 atoms, 48 k-points, bands at 2 k-points): 45 s on 16 vCPUs (Intel Xeon).", "HSE06 single point (12 atoms, 48 k-points): 9.0 min on 16 vCPUs (AMD EPYC 7R43).", "HSE06 single point with band energies (12 atoms, 48 k-points, bands at 4 k-points): 3.1 min on 16 vCPUs (AMD EPYC).", "r²SCAN+rVV10 single point with band energies (12 atoms, 48 k-points, bands at 1 k-point): 23 s on 4 vCPUs (Intel Xeon).", "r²SCAN+rVV10 single point with band energies, 2 runs (36 atoms, 16 k-points, bands at 16 k-points, cell with vacuum): 76 to 90 s each on 16 vCPUs (Intel Xeon).", "r²SCAN+rVV10 single point, 2 runs: 36 s (24 atoms, 9 k-points, cell with vacuum) and 46 s (12 atoms, 96 k-points) on 4 vCPUs (Intel Xeon).", "r²SCAN+rVV10 single point, 7 runs (cell with vacuum): from 9 s (24 atoms, 9 k-points) to 6.0 min (60 atoms, 48 k-points) on 16 vCPUs (Intel Xeon), summing to 9.8 min.", "HSE06 single point, 2 runs (24 atoms, 9 k-points, cell with vacuum): 82 s to 2.8 min each on 16 vCPUs (Intel Xeon).", "r²SCAN+rVV10 relaxation in a fixed cell, 4 runs (12 k-points, cell with vacuum): from 49 s (24 atoms, 7 steps) to 1.7 min (36 atoms, 10 steps) on 16 vCPUs (Intel Xeon), summing to 5.1 min.", "Together these used 15 vCPU-hours and 11 s of an H100.", "These runs were for 6 cuts of its faces together."]}}